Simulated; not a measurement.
{"material": "amorphous SiO₂/largely crystalline HfO₂ with an oxide layer of 75% La and 25% Ac", "family": "dipole layers between amorphous silica and largely crystalline hafnia", "design": {"dopant": "Ac", "codopant": "La", "share": 75}, "added_cations_1e14_per_cm2": {"Ac": 1.81, "La": 5.44}, "method": "Learned potentials made this structure. NEP89 quenched the two films, and PET-MAD relaxed them, and then, with every mass set to 25 u, melted the middle of the stack at 5000 K, held it at 3200 K for 4.5 ps, cooled it to 1400 K in 9 ps and then to 100 K, and relaxed it. r²SCAN at 500 eV (PAW, Γ point, dipole correction) then relaxed it for up to 12 steps, towards 0.12 eV/Å. Atoms tagged 0 stayed where the potentials put them, and those tagged 2 moved as one body. The undoped stacks' and crystalline oxides' values were calculated beforehand in the DFT code, with the same PAW files. A threshold shift is the vacuum step of a blank, which is the same stack with a layer of HfO₂, less this stack's.", "check_against_measurements": "This method missed its check: for six elements, differences between mean shifts were 0.32 V off, where 0.25 was allowed and predicting no change gives 0.44. That supports a large change's direction, and not its size. The other quantities are unchecked. No measured shift was compared for Ac.", "limits": "There is no silicon channel, gate metal or fixed charge, and the layer was put at the interface by hand. The potentials have no explicit long-range electrostatics. PET-MAD's energies favour large dipoles more than r²SCAN's do, so it probably exaggerates differences between layers. The slab's free faces can set its gap. The melt's height is fixed by an assumed volume for each oxide, which the added thickness mostly repeats.", "note": "This is one small glass. Its step scatters from glass to glass by 0.6 to 1.2 V, depending on the layer, so only the mean of many is a prediction. A state's shares are as the DFT code divides it among the atoms, and another division would give other shares.", "zero_of_the_shifts": "The blank only adds HfO₂ to HfO₂, which should shift nothing, yet its vacuum step lies 0.26 ± 0.05 V from that of the stack with no layer, for an unknown cause. So the zero of these shifts is unsure by about that much, and those from the blank were mostly more negative than the measured ones.", "threshold_shift_of_all_cells_V": {"mean": -0.598, "standard_error": 0.068, "cells": 128, "mean_from_the_stack_with_no_layer": -0.333}, "r2SCAN": {"vacuum_step_hafnia_less_silica_eV": -0.762, "slab_gap_eV": 4.232, "highest_filled_state_shares": {"O": 0.95, "Si": 0.0, "Hf": 0.05, "Ac": 0.0, "La": 0.0}, "lowest_empty_state_shares": {"O": 0.42, "Si": 0.0, "Hf": 0.53, "Ac": 0.03, "La": 0.02}, "threshold_shift_V": -0.865, "largest_force_left_eV_per_angstrom": 0.099, "dopants": {"Ac": {"effective_coordination_number": 6.86, "oxygen_bond_angstrom": 2.619, "share_of_its_oxygens_on_Si": 0.27, "share_of_its_oxygens_on_Hf": 0.8}, "La": {"effective_coordination_number": 5.98, "oxygen_bond_angstrom": 2.472, "share_of_its_oxygens_on_Si": 0.3, "share_of_its_oxygens_on_Hf": 0.78}}, "Si_O_Si_bridges": 44, "oxygens_on_one_Si": 8, "O_O_bonds": 0}, "structure_from_the_learned_potentials": {"cell_angstrom": [10.5, 10.5, 30.0], "elements": "O O O Si O Si Si Si O O O O O O Si O Si Si O O O O O O Si O Si O O Si Si Si O Si O O O Si Si O O O O O O O O Si O O O Si O Si O O O O O O Si O Si O Si O Si O Si O Si O O O O O O O Hf O O O O O O Hf Hf Hf O Hf O Hf O O Hf O O O O O O O O O O Hf O O Hf O O O O Hf O Hf Hf O O O O Hf O Hf O O Hf O O O Hf Hf O O Hf Hf Hf Hf O Hf Hf O O Hf Ac Ac La La O La La O O O O La O O O La O O O O", "tags": "10100011111111100111100011000101010111110011101110101110000000100111000011211211212212221111122212121121122211221111222221211221111121222221222111111111111111111111", "positions_angstrom": [[4.129, 6.083, 10.714], [4.009, 0.845, 5.924], [3.199, 9.936, 12.894], [4.506, 9.771, 6.039], [3.148, 3.468, 6.392], [2.521, 4.906, 6.988], [4.078, 4.778, 9.707], [9.309, 2.975, 9.456], [6.718, 0.762, 14.415], [9.739, 0.62, 18.358], [9.696, 0.786, 15.885], [0.553, 7.989, 10.35], [1.677, 4.238, 12.285], [7.447, 8.832, 12.178], [5.804, 2.032, 13.987], [4.399, 2.02, 8.284], [7.486, 9.611, 6.231], [4.453, 2.026, 9.886], [5.526, 2.809, 15.402], [3.836, 0.812, 10.73], [7.845, 0.707, 11.468], [7.993, 0.663, 6.089], [10.472, 0.589, 6.474], [8.596, 8.468, 5.816], [1.461, 5.437, 13.375], [6.745, 6.496, 11.326], [9.773, 7.464, 6.372], [3.448, 8.718, 5.328], [9.188, 4.302, 8.502], [3.332, 0.878, 12.286], [3.411, 1.947, 6.987], [7.733, 7.204, 12.377], [0.634, 7.739, 5.483], [0.874, 2.842, 11.878], [2.069, 1.305, 7.645], [4.326, 1.738, 13.301], [2.324, 5.892, 14.665], [7.533, 9.744, 10.822], [10.305, 3.369, 14.511], [8.255, 3.167, 10.658], [2.666, 6.396, 6.28], [0.243, 10.16, 8.87], [8.714, 9.067, 9.957], [3.639, 3.373, 10.346], [1.903, 1.648, 12.154], [9.349, 5.873, 6.3], [6.132, 9.747, 10.009], [0.121, 7.767, 11.885], [1.29, 6.847, 12.581], [8.902, 1.745, 8.368], [5.995, 2.103, 10.276], [9.834, 4.478, 7.013], [5.716, 4.853, 9.438], [7.167, 2.215, 11.343], [0.218, 2.839, 10.359], [1.863, 9.152, 7.168], [10.144, 7.732, 7.949], [6.03, 9.548, 5.458], [9.42, 3.087, 6.208], [0.948, 4.583, 7.162], [9.185, 1.55, 6.768], [3.348, 5.159, 8.345], [5.683, 6.326, 10.159], [7.209, 9.273, 7.794], [2.166, 7.961, 6.054], [6.674, 2.765, 12.778], [10.137, 8.718, 9.244], [9.255, 6.883, 11.894], [1.078, 0.036, 7.53], [4.611, 9.432, 7.637], [5.838, 8.989, 8.592], [5.655, 7.423, 8.98], [2.809, 7.738, 20.99], [0.024, 4.953, 14.027], [1.59, 4.273, 24.62], [8.175, 2.777, 18.003], [8.08, 0.021, 20.449], [4.028, 0.764, 24.669], [0.192, 9.807, 17.068], [0.061, 3.986, 20.936], [1.625, 2.526, 22.663], [9.03, 3.472, 15.484], [1.588, 0.773, 24.616], [6.841, 7.767, 24.62], [0.27, 0.833, 20.98], [5.466, 4.267, 23.146], [0.218, 4.269, 23.144], [8.134, 6.016, 24.244], [3.0, 3.872, 20.553], [4.567, 2.516, 20.317], [8.155, 4.987, 19.99], [3.313, 5.958, 20.463], [5.543, 7.532, 17.164], [4.031, 4.266, 24.67], [5.466, 0.765, 23.147], [9.279, 0.769, 24.672], [4.205, 9.455, 19.545], [1.627, 9.517, 22.662], [9.565, 8.414, 18.273], [9.282, 4.268, 24.67], [1.887, 10.489, 16.29], [10.439, 7.995, 20.96], [9.598, 2.52, 22.854], [5.63, 0.908, 21.012], [1.053, 2.675, 18.395], [8.132, 9.516, 24.245], [9.602, 9.521, 22.856], [4.349, 2.516, 22.856], [9.807, 9.669, 19.994], [5.728, 4.098, 21.064], [6.876, 6.018, 22.661], [9.6, 6.018, 22.851], [3.564, 4.434, 16.89], [4.298, 8.992, 17.6], [2.831, 7.807, 16.766], [2.232, 5.878, 16.904], [8.131, 2.518, 24.247], [4.351, 9.515, 22.854], [6.877, 9.512, 22.663], [6.841, 4.27, 24.617], [1.59, 7.766, 24.614], [6.292, 9.514, 20.426], [1.627, 6.014, 22.658], [9.937, 2.37, 17.151], [2.969, 1.216, 20.439], [4.351, 6.015, 22.854], [0.215, 0.771, 23.146], [4.588, 0.14, 16.575], [5.522, 7.747, 21.152], [5.143, 2.58, 18.445], [2.477, 9.622, 20.587], [1.393, 2.573, 20.377], [9.282, 7.766, 24.666], [1.304, 9.588, 19.022], [0.218, 7.767, 23.142], [5.469, 7.765, 23.147], [2.882, 6.015, 24.242], [2.881, 2.517, 24.245], [4.031, 7.765, 24.67], [6.62, 6.067, 20.554], [2.882, 9.514, 24.244], [6.874, 2.516, 22.664], [6.838, 0.766, 24.617], [7.442, 8.083, 17.698], [8.256, 2.592, 20.494], [2.153, 8.69, 14.468], [6.807, 0.972, 16.84], [9.221, 6.364, 15.505], [6.394, 9.747, 18.403], [5.818, 4.727, 17.272], [3.115, 2.056, 16.474], [7.849, 9.237, 16.148], [7.568, 7.749, 19.781], [7.602, 6.937, 13.923], [2.071, 6.006, 18.964], [10.117, 6.187, 19.436], [7.819, 6.131, 17.284], [1.0, 2.895, 15.508], [10.454, 8.493, 15.512], [8.731, 9.999, 14.149], [10.219, 2.612, 13.054], [0.291, 5.622, 17.074], [0.026, 9.082, 12.788], [4.997, 5.841, 19.33]]}, "structure_after_r2SCAN": {"cell_angstrom": [10.5, 10.5, 30.0], "elements": "O O O Si O Si Si Si O O O O O O Si O Si Si O O O O O O Si O Si O O Si Si Si O Si O O O Si Si O O O O O O O O Si O O O Si O Si O O O O O O Si O Si O Si O Si O Si O Si O O O O O O O Hf O O O O O O Hf Hf Hf O Hf O Hf O O Hf O O O O O O O O O O Hf O O Hf O O O O Hf O Hf Hf O O O O Hf O Hf O O Hf O O O Hf Hf O O Hf Hf Hf Hf O Hf Hf O O Hf Ac Ac La La O La La O O O O La O O O La O O O O", "tags": "10100011111111100111100011000101010111110011101110101110000000100111000011211211212212221111122212121121122211221111222221211221111121222221222111111111111111111111", "positions_angstrom": [[4.055, 6.036, 10.682], [4.009, 0.845, 5.924], [2.952, 9.747, 12.834], [4.506, 9.771, 6.039], [3.148, 3.468, 6.392], [2.521, 4.906, 6.988], [4.014, 4.706, 9.714], [9.218, 2.97, 9.46], [6.363, 0.423, 14.308], [9.032, 0.223, 18.324], [9.165, 0.429, 15.842], [0.555, 7.979, 10.349], [1.512, 4.022, 12.342], [7.33, 8.716, 11.981], [5.579, 1.789, 13.907], [4.399, 2.02, 8.284], [7.486, 9.611, 6.231], [4.333, 1.943, 9.897], [5.252, 2.5, 15.344], [3.626, 0.685, 10.599], [7.817, 0.67, 11.444], [7.993, 0.663, 6.089], [10.472, 0.589, 6.474], [8.596, 8.468, 5.816], [1.186, 5.227, 13.381], [6.619, 6.315, 11.317], [9.773, 7.464, 6.372], [3.448, 8.718, 5.328], [9.188, 4.302, 8.502], [3.133, 0.667, 12.176], [3.411, 1.947, 6.987], [7.675, 7.113, 12.198], [0.634, 7.739, 5.483], [0.7, 2.662, 11.864], [2.069, 1.305, 7.645], [4.182, 1.57, 13.072], [1.984, 5.668, 14.7], [7.515, 9.747, 10.743], [9.976, 3.131, 14.421], [8.109, 3.14, 10.623], [2.666, 6.396, 6.28], [0.243, 10.16, 8.87], [8.706, 9.082, 9.895], [3.526, 3.311, 10.328], [1.7, 1.442, 12.075], [9.349, 5.873, 6.3], [6.099, 9.801, 9.961], [0.009, 7.608, 11.823], [1.096, 6.62, 12.541], [8.902, 1.745, 8.368], [5.841, 2.025, 10.393], [9.834, 4.478, 7.013], [5.64, 4.794, 9.4], [7.082, 2.154, 11.379], [0.105, 2.779, 10.335], [1.863, 9.152, 7.168], [10.144, 7.732, 7.949], [6.03, 9.548, 5.458], [9.42, 3.087, 6.208], [0.948, 4.583, 7.162], [9.185, 1.55, 6.768], [3.348, 5.159, 8.345], [5.597, 6.27, 10.109], [7.209, 9.273, 7.794], [2.166, 7.961, 6.054], [6.595, 2.602, 12.856], [10.146, 8.718, 9.245], [9.141, 6.745, 11.617], [1.078, 0.036, 7.53], [4.611, 9.432, 7.637], [5.838, 8.989, 8.592], [5.655, 7.423, 8.98], [2.118, 7.213, 20.947], [-0.282, 4.729, 13.958], [0.828, 3.798, 24.546], [7.517, 2.397, 17.766], [7.36, -0.468, 20.38], [3.267, 0.289, 24.596], [-0.398, 9.422, 17.104], [-0.662, 3.523, 20.85], [0.864, 2.052, 22.589], [8.654, 3.214, 15.333], [0.827, 0.298, 24.542], [6.08, 7.293, 24.546], [-0.532, 0.424, 20.926], [4.705, 3.793, 23.072], [-0.543, 3.795, 23.07], [7.373, 5.542, 24.17], [2.284, 3.413, 20.488], [3.854, 2.034, 20.297], [7.437, 4.482, 19.811], [2.799, 5.473, 20.385], [5.005, 7.106, 17.002], [3.27, 3.791, 24.596], [4.705, 0.291, 23.073], [8.518, 0.294, 24.598], [3.55, 8.993, 19.486], [0.866, 9.043, 22.588], [8.956, 7.957, 18.251], [8.521, 3.793, 24.596], [1.293, 10.192, 16.412], [9.708, 7.489, 20.911], [8.836, 2.046, 22.78], [4.897, 0.41, 20.96], [0.416, 2.25, 18.33], [7.371, 9.041, 24.172], [8.841, 9.046, 22.782], [3.588, 2.041, 22.783], [9.109, 9.188, 19.971], [4.91, 3.712, 21.003], [6.115, 5.544, 22.587], [8.839, 5.544, 22.777], [3.091, 4.023, 16.845], [3.793, 8.571, 17.526], [2.264, 7.467, 16.815], [1.792, 5.504, 16.89], [7.37, 2.043, 24.173], [3.59, 9.04, 22.78], [6.116, 9.038, 22.589], [6.08, 3.795, 24.543], [0.829, 7.292, 24.54], [5.588, 9.022, 20.362], [0.866, 5.54, 22.584], [9.347, 2.018, 17.018], [2.248, 0.746, 20.39], [3.59, 5.541, 22.78], [-0.546, 0.297, 23.073], [4.0, -0.348, 16.381], [4.784, 7.238, 21.071], [4.485, 2.053, 18.44], [1.853, 9.091, 20.557], [0.693, 2.107, 20.325], [8.521, 7.292, 24.592], [0.608, 9.156, 19.062], [-0.543, 7.292, 23.068], [4.708, 7.291, 23.073], [2.121, 5.54, 24.168], [2.12, 2.043, 24.171], [3.27, 7.29, 24.596], [5.991, 5.6, 20.476], [2.121, 9.04, 24.17], [6.113, 2.042, 22.59], [6.077, 0.292, 24.543], [6.856, 7.631, 17.644], [7.607, 2.046, 20.366], [1.824, 8.525, 14.488], [6.265, 0.485, 16.735], [8.837, 6.02, 15.511], [5.745, 9.281, 18.33], [5.43, 4.167, 17.228], [2.548, 1.683, 16.611], [7.367, 8.834, 16.163], [6.881, 7.312, 19.732], [7.612, 7.005, 13.771], [1.53, 5.552, 18.927], [9.547, 5.674, 19.372], [7.325, 5.711, 17.189], [0.588, 2.557, 15.448], [10.021, 8.153, 15.506], [8.334, 9.548, 14.143], [9.98, 2.41, 12.951], [-0.152, 5.193, 17.023], [-0.188, 8.85, 12.807], [4.442, 5.413, 19.175]]}, "run_times": ["melt and quench of 2 cells with the learned potential PET-MAD, 64 runs (164 atoms): 1,995 to 6,386 s each on 4 vCPUs (AMD EPYC, Intel Xeon).", "r²SCAN relaxation, 128 runs (164 atoms): 280 to 3,078 s each on 16 vCPUs (AMD EPYC, Intel Xeon).", "HSE06 single point, 4 runs (164 atoms): 790 to 1,304 s each on 16 vCPUs (AMD EPYC, Intel Xeon)."]}